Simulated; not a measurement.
{"title": "Selective deposition: Ru(PhEt)(Et-chd) [(1-ethyl-1,4-cyclohexadiene)(ethylbenzene)ruthenium] on a layer of the inhibitor AcOH [acetic acid] on methylated amorphous SiO₂ (a model of SiOCH), with 2.8 Si–CH₃ and 1.4 OH per nm²", "layer": {"each_molecule_binds_by": "AcOH + OH* → C₂H₃O₂* + H₂O", "molecules_in_the_full_cell": 1, "molecules_per_nm2": 0.7, "note": "The layer is taken as given here, whether or not it would form and last at a process's temperature."}, "notation": "A star marks what is bound to the surface, and an inhibitor's group is written as its formula in square brackets.", "series": [{"series": "Selective deposition: Ru(PhEt)(Et-chd) [(1-ethyl-1,4-cyclohexadiene)(ethylbenzene)ruthenium] on a layer of AcOH [acetic acid] on each surface", "what_changes": "the surface"}, {"series": "Selective deposition: each precursor on a layer of AcOH [acetic acid] on methylated amorphous SiO₂ (a model of SiOCH), with 2.8 Si–CH₃ and 1.4 OH per nm²", "what_changes": "the precursor"}, {"series": "Selective deposition: Ru(PhEt)(Et-chd) [(1-ethyl-1,4-cyclohexadiene)(ethylbenzene)ruthenium] on a layer of each inhibitor on methylated amorphous SiO₂ (a model of SiOCH), with 2.8 Si–CH₃ and 1.4 OH per nm²", "what_changes": "the inhibitor"}], "method": {"slab": "The slab was cut from a glass that the learned potential PET-MAD-S 1.6 quenched from the melt, and that r²SCAN+rVV10 relaxed to zero stress. Its lower part is held, and the cut bonds there are capped with H or OH. That potential chose which silanols to condense, and CH₃ then took the place of four of the six OH that were left. One OH lies in the open, and the other is sheltered, on a Si that also bears a CH₃. r²SCAN+rVV10 relaxed that, and found none of a learned potential's annealed forms lower. Learned potentials proposed the layer's packing. For this record DFT relaxed all but the 34 held atoms of the slab's 114 (Si₂₉C₆H₂₂O₅₇), in a periodic cell of 12.05 by 12.04 Å at 91° (1.45 nm²) that is 30 Å high.", "dft": "Plane-wave PAW DFT, with a cutoff of 540 eV (around which the plane waves fade out), the Γ point alone, Gaussian smearing of 0.01 eV and a dipole correction. Each gas is one molecule in a box, at the same cutoff. Structures were converged on r²SCAN+rVV10's own forces, to 0.05 eV/Å, or at worst 0.1, unless a doubt says otherwise, by our optimiser, in which a learned potential only chooses the next point. Each energy is then a single point with a search for lower electronic states, magnetic ones included. The values in HSE06-D3(BJ), optB88-vdW, rev-vdW-DF2 and ωB97M-V are such single points on r²SCAN+rVV10's structures, and not those methods' own minima or saddles.", "search": "The structures were proposed by the potential PET-MAD (PET-MAD-S 1.6, learned from r²SCAN without spin), with D3(BJ) added. For binding, the whole precursor was dropped on the layer from up to 32 starts, and the lowest were briefly annealed with the layer. A reaction's own start counts as bound too, unless the potential's way in to it has a hump that would hinder it. A lower start behind such a hump is noted, or listed as a reaction if it binds by over 1.8 eV. Each search's energies count from the lowest, in DFT, of a few forms of the layer alone, among them any lower one that it had itself made. These reactions were searched, unless a note says otherwise: the sort that is fastest on the clean face and up to two others, at the roomiest places that the layer leaves, and the likeliest of a few sorts of attack on the inhibitor. For each, the precursor was lowered into the layer from up to 32 starts, held with its bonds half made, and annealed. The lowest structures were climbed to saddles, or scanned along those bonds. Where the top was low, the precursor was also drawn back out by stages, to look for a higher point on its way in. DFT then converged the best path's top and its products, but didn't follow the path between them. A saddle has a negative curvature in DFT along the reacting bonds, and may have soft unstable motions besides. Where none was reached, the top is a structure that springs held, without the springs' energy, which can lie above or below the true saddle. Where the way in has a top too, the values are for the one whose free energy at 500 K is estimated to be higher, and each rate takes whichever is higher by its own method and temperature. A second learned potential also annealed some of the best structures, and its structure is used where DFT found that clearly lower. A lower pose or path, or another reaction altogether, may exist.", "states": "All of these are r²SCAN+rVV10's, unless a key names another method. An atom's number is its place in the cell, and a bonded neighbour is any atom within about 1.3 times the sum of the covalent radii, which at a saddle can be a mere contact. Energies count from the surface before the step, with any arriving gas far away. Atoms' moments are Hirshfeld's. A slab's gap and edges are those of the whole thin slab at its k-points, surface states and underside included, so they aren't the material's own. The dipole is the whole cell's, and is positive where its positive end is on top. The room above a site is the mean distance to the inhibitors' nearest heavy atom from points 1.5, 3 and 4.5 Å above it, each counted up to 6 Å. Positions are those of the precursor and the atoms that hold it, with the vacuum along +z.", "rates": "Rates are by transition-state theory, from each named method's energies on r²SCAN+rVV10's structures, with a value for each temperature. The spread is the range of the methods' logarithms. rev-vdW-DF2 and optB88-vdW are close kin, so their agreement shows little. Gases are ideal, with their translation, rigid rotation, symmetry number and spin. Estimated vibrations come from a rule of ours, which turns a gas's rigid motions into soft vibrations and is fitted to calculated ones, so their prefactors are only typical ones. On 919 calculated states, most of them outside that fit, it misses the free energy's thermal part by 12% on average (about 13-fold in a rate at 280 °C), and by far more with bulky ligands, so it's shifted to match a like calculated state where there is one. For a bulky precursor that is bonded or reacting on an insulator's layer, that shift instead comes from fits of ours to how tightly its structure is held, made on about 4,000 calculated states. With each face left out in turn, they miss those states' thermal part by 5% on average (about threefold in a rate at 250 °C). They're less sure in the most crowded states, and at a top that is no saddle. Every site is taken to cover 0.2 nm², to match the calculated one, to ignore its neighbours and to trap each molecule that strikes it while it's empty. Desorption follows from that by detailed balance. “At once” marks a constant over kT/h, about 10¹³ s⁻¹, where this theory fails and no spread is given. A reaction's rate is how fast an unreacted site is converted for good, if that were its only reaction. A product can fall back until its by-product leaves, or until a further step uses it up, which is assumed to take a second. Only the time that a site spends unreacted is counted, so a rate can exceed that step's. The rate includes the wait for a molecule, so it can't exceed the collisions, and methods that all reach that limit may still differ on the barrier. Tunnelling, other conformers and a weakly bound molecule's free gliding are left out, so the spread isn't the whole error. These are single steps on an ideal face, and not rates of growth."}, "known_errors": ["This method's transition states missed our check against measurements: r²SCAN+rVV10 put 18 of 19, mostly of small molecules on silicon and metals, lower against the gas than experiments do, and was off by 0.38 eV on average (76% of their mean size, or 3.7 decades in a rate at 250 °C), and rev-vdW-DF2 by 0.30 eV (59%). A second check judged r²SCAN+rVV10's mean errors by pass marks that we fixed beforehand. Its measurements are mostly of small molecules, and its desorptions mostly of weakly bound ones, near 200 K. The 55 free-energy barriers to desorption from metals were 22% off, mostly too high, which passes, but is no better than guessing one value for all (rev-vdW-DF2 was 30% off, mostly too low, and misses). Without Au and Ag r²SCAN+rVV10's error is 32%, which would miss. The 31 on bare oxides and graphite were 18% off, which passes (rev-vdW-DF2 was 29% off, and misses). The 20 prefactors of desorption were 1.5 decades off, mostly too high, which only just passes, but is no better than guessing one value for all. The 16 free-energy barriers to a first reaction on metals were 26% off, mostly too low, which misses (rev-vdW-DF2 was 26% off, mostly too low, and misses). The 14 free-energy barriers to a layer's decomposition on metals were 51% off, mostly too high, which misses, and is no better than guessing one value for all (rev-vdW-DF2 was 50% off, and misses). The worst was four times too high, in a perfect layer that left its fragments no free site, and 3 more layers gave no value. The 10 chances that a precursor reacts at a collision were 4.2 decades off, too high in 8, which misses, and is no better than guessing one value for all (rev-vdW-DF2 was 4.0 decades off, too high in 8, and misses). About half of those references are our estimates from the dose that saturates a face, whereas the calculation is for its best site. The 12 chances that H₂ or CH₄ reacts at a collision with a metal were 1.6 decades off, too high in 12, which passes (rev-vdW-DF2 was 1.0 decades off, too high in 10, and passes). The 43 full layers' densities were 27% off, which misses. On metals the outcome was right for 42 of 43 molecules that react on heating, and 18 of 27 that leave whole, which misses. Another 5 of its slowest cases hadn't ended. No rate was checked for a precursor of Mo, Ru or Hf, on a native oxide, or for any precursor on a layer.", "The layer is one packing in a small periodic cell, on an ideal slab, and a missing molecule repeats in every cell. A real layer has a range of gaps, and boundaries and dirt, and can spread aside to make room. A co-reactant can also change it, as by hydrolysing a silane's remaining ligands. So these numbers don't say whether a real film grows. No barrier in a layer has been checked against a measurement.", "Forty cases on layers were searched again, from another seed and with twice the effort. In r²SCAN+rVV10, 76 bound states moved by 0.06 eV on average (5% of the binding), and three were lower by 0.2 to 0.9 eV. 126 reactions' tops moved by 0.15 eV (13% of their mean distance from the gas's level): 12 were lower by 0.2 to 1.3 eV, and 14 higher by 0.2 to 1.0. So the fastest rate at 250 °C moved over a hundredfold on 17 of 75 faces. Both searches share their potentials and their rules for sites, and can miss the same path.", "Outside the rates, energies are electronic ones, extrapolated to no smearing, with no zero-point, thermal or entropy terms and no spin–orbit coupling. They hold for this slab and coverage, and the slab's size wasn't varied for this case.", "These are calculated steps on ideal slabs, and no forecast of whether or where a film grows, even where the methods agree. A rule that we built on such steps called 22 of 50 published cases of selective deposition rightly (44%), where always saying “no selectivity” gets 25.", "The SiOCH slab may not be in its lowest form. "], "doubts": ["This is one patch of 1.5 nm² of one glass, whose sites differ from each other and from other patches'. It has strained small rings, and hollows about 5 Å deep. Its methyls are all on top, where a real low-k film also has them inside, and often pores."], "on_the_full_layer": {"the_layer_alone": {"room_above_the_roomiest_site_Å": 6.0, "gap_eV": {"r²SCAN+rVV10": 5.8, "HSE06-D3(BJ)": 6.88}, "band_edges_from_the_vacuum_eV": {"r²SCAN+rVV10": {"highest_filled": -6.81, "lowest_empty": -1.02}, "HSE06-D3(BJ)": {"highest_filled": -7.73, "lowest_empty": -0.85}}, "dipole_e_Å": 0.18}, "binding": {"doubts": ["Some of these results are doubtful; see the notes after them."], "value": {"quantity": "adsorption energy of the whole precursor, which is negative where it binds", "eV": {"r²SCAN+rVV10": -0.79, "HSE06-D3(BJ)": -0.91, "optB88-vdW": -1.08, "rev-vdW-DF2": -0.73, "ωB97M-V": -0.9}, "agreement": "The slab's 5 methods with dispersion agree on the sign, and span 0.35 eV, or 44% of r²SCAN+rVV10's value."}, "held_by": "no bond or hydrogen bond, going by distances", "shortest_distances_Å": {"its H to the face's Si": 2.93}, "height_of_its_Ru_above_the_undisturbed_layer's_highest_heavy_atom_Å": 1.3, "bader_charge_of_the_bound_molecule_e": 0.01, "notes_on_the_results": {"doubts": ["The bound precursor comes within 2.6 Å of its periodic image, so its energy includes that contact."]}}, "reactions": [{"sort": "addition of the face's O–H to its Et-chd ligand and its Ru", "equation": "O–H* + Ru(PhEt)(Et-chd) → O–Ru(PhEt)(Et-chd·H)*", "outcome": "DFT converged a saddle, which in the learned potential leads from the whole precursor to the products. On the way in between the inhibitors, the potential found no hump that lay above both its own top of the reaction and a level 1.1 eV under the gas.", "values": [{"quantity": "energy of the saddle, from the layer and the gas apart", "eV": {"r²SCAN+rVV10": 1.11, "HSE06-D3(BJ)": 1.13, "optB88-vdW": 0.73, "rev-vdW-DF2": 1.16, "ωB97M-V": 1.04}, "agreement": "The slab's 5 methods with dispersion agree on the sign, and span 0.43 eV, or 39% of r²SCAN+rVV10's value."}, {"quantity": "barrier, from the bound precursor to the saddle", "eV": {"r²SCAN+rVV10": 1.89, "HSE06-D3(BJ)": 2.05, "optB88-vdW": 1.81, "rev-vdW-DF2": 1.9, "ωB97M-V": 1.94}, "agreement": "The slab's 5 methods with dispersion span 0.24 eV, or 13% of r²SCAN+rVV10's value."}, {"quantity": "that top less the same reaction's on the clean face, each from its own reactants apart, in its own cell and at its own best site, which needn't be the same one", "eV": {"r²SCAN+rVV10": 0.62, "HSE06-D3(BJ)": 0.63, "optB88-vdW": 0.56, "rev-vdW-DF2": 0.62, "ωB97M-V": 0.55}, "agreement": "The slab's 5 methods with dispersion agree on the sign, and span 0.08 eV, or 13% of r²SCAN+rVV10's value."}, {"quantity": "reaction energy with all the products on the surface, from the layer and the gas apart", "eV": {"r²SCAN+rVV10": 0.13, "HSE06-D3(BJ)": 0.24, "optB88-vdW": -0.21, "rev-vdW-DF2": 0.28, "ωB97M-V": 0.05}, "agreement": "The slab's 5 methods with dispersion disagree on the sign, and span 0.49 eV, or 377% of r²SCAN+rVV10's value."}], "states": [{"state": "the reaction's top", "energy_eV": 1.11, "lengths_Å": {"H107–C137": 1.15, "Ru115–O106": 2.8, "O106–H107": 1.72, "Ru115–C137": 2.43}, "height_of_its_Ru_above_the_undisturbed_layer's_highest_heavy_atom_Å": 0.2, "bonded_neighbours_Å": {"O106": "Si72 1.56", "H107": "C137 1.15", "Ru115": "10 C at 2.10 to 2.43", "C137": "H147 1.10, H107 1.15, C136 1.50, C138 1.53, Ru115 2.43"}, "bader_charges_e": {"O106": -1.57, "H107": 0.17, "Ru115": 0.81, "C137": -0.11}, "gap_eV": {"r²SCAN+rVV10": 2.4, "HSE06-D3(BJ)": 3.47}, "dipole_e_Å": 0.85}, {"state": "the products on the surface", "energy_eV": 0.13, "lengths_Å": {"H107–C137": 1.09, "Ru115–O106": 2.08, "O106–H107": 2.47, "Ru115–C137": 3.0}, "height_of_its_Ru_above_the_undisturbed_layer's_highest_heavy_atom_Å": -0.3, "bonded_neighbours_Å": {"O106": "Si72 1.57, Ru115 2.08", "H107": "C137 1.09", "Ru115": "O106 2.08, 9 C at 2.17 to 2.36", "C137": "H107 1.09, H147 1.10, C136 1.52, C138 1.54"}, "bader_charges_e": {"O106": -1.5, "H107": 0.0, "Ru115": 0.94, "C137": 0.06}, "gap_eV": {"r²SCAN+rVV10": 2.78, "HSE06-D3(BJ)": 3.82}, "dipole_e_Å": 0.48}], "positions_Å": {"the reaction's top": "Si72 8.53 6.54 14.72; O106 7.41 6.24 15.77; H107 7.56 6.42 17.47; Ru115 5.39 6.33 17.71; C116 1.38 8.53 18.30; C117 2.72 7.96 18.77; C118 3.44 7.26 17.65; C119 3.34 5.84 17.45; C120 3.87 5.18 16.31; C121 4.69 5.91 15.46; C122 4.87 7.31 15.68; C123 4.20 7.99 16.70; H124 1.53 9.27 17.51; H125 0.73 7.76 17.91; H126 0.87 9.03 19.13; H127 2.56 7.25 19.59; H128 3.35 8.76 19.15; H129 2.78 5.26 18.18; H130 3.72 4.12 16.16; H131 5.23 5.44 14.65; H132 5.55 7.84 15.03; H133 4.32 9.06 16.80; C134 7.66 9.56 19.88; C135 6.74 8.92 18.84; C136 6.53 7.45 19.08; C137 7.63 6.54 18.62; C138 7.52 5.14 19.23; C139 6.04 4.85 19.17; C140 5.19 5.78 19.80; C141 5.84 7.02 20.36; H142 7.81 10.62 19.68; H143 7.24 9.46 20.89; H144 8.64 9.07 19.89; H145 7.16 9.06 17.84; H146 5.78 9.44 18.86; H147 8.64 6.98 18.69; H148 7.89 5.10 20.26; H149 8.09 4.42 18.64; H150 5.69 3.84 18.96; H151 4.18 5.50 20.08; H152 5.08 7.76 20.64; H153 6.49 6.85 21.23"}}, {"sort": "loss of its Et-chd to the gas", "equation": "Ru(PhEt)(Et-chd) → Ru(PhEt)* + Et-chd", "outcome": "Its products didn't keep their bonds as DFT relaxed them."}, {"sort": "an attack at a lone pair of the inhibitor's O", "equation": "[C₂H₃O₂]* + Ru(PhEt)(Et-chd) → [C₂H₃O₂]Ru(PhEt)* + Et-chd", "outcome": "Its products lie above any top that was found, so it rises to them.", "values": [{"quantity": "reaction energy with its last product in the gas, from the layer and the gas apart", "eV": {"r²SCAN+rVV10": 2.64, "HSE06-D3(BJ)": 2.64, "optB88-vdW": 2.54, "rev-vdW-DF2": 2.93, "ωB97M-V": 2.56}, "agreement": "The slab's 5 methods with dispersion agree on the sign, and span 0.39 eV, or 15% of r²SCAN+rVV10's value."}], "states": [{"state": "the surface without what leaves", "energy_eV": 2.64, "lengths_Å": {"Ru115–O111": 2.01}, "height_of_its_Ru_above_the_undisturbed_layer's_highest_heavy_atom_Å": -2.2, "bonded_neighbours_Å": {"O111": "C109 1.30, Ru115 2.01", "Ru115": "O111 2.01, C119 2.11, C118 2.17, C120 2.19, C122 2.24, C123 2.25, C121 2.26"}, "bader_charges_e": {"O111": -1.2, "Ru115": 0.78}, "moments_muB": {"cell": 0.0, "Ru115": 0.67, "C109": -0.48}, "gap_eV": {"r²SCAN+rVV10": 1.28, "HSE06-D3(BJ)": 2.13}, "dipole_e_Å": -0.03}], "notes_on_the_results": {"doubts": ["In the learned potential its products didn't keep the equation's bonds while they lay together on the surface, so only their energy apart is given."]}}], "not_searched": ["The clean face's reaction O–H* + Ru(PhEt)(Et-chd) → O–Ru(Et-chd)(PhEt·H)* wasn't searched here."], "rates": {"celsius": [150, 250, 350], "gas_pressure_Pa": 10, "log10_collisions_with_a_site_per_second": [4.2, 4.1, 4.1], "the_whole_molecule": {"vibrations": "estimated", "entropy_of_adsorption_J_per_mol_K_at_250_C_and_1_bar": -214, "desorption": {"log10_prefactor_per_second_at_250_C": 19.1, "arrhenius_activation_energy_eV_at_250_C": {"r²SCAN+rVV10": 0.67, "optB88-vdW": 0.97, "HSE06-D3(BJ)": 0.8, "ωB97M-V": 0.79}, "log10_rate_constant_per_second": {"r²SCAN+rVV10": [11.0, 12.6, "at once"], "rev-vdW-DF2": [11.7, "at once", "at once"], "optB88-vdW": [7.5, 9.8, 11.2], "HSE06-D3(BJ)": [9.5, 11.4, 12.6], "ωB97M-V": [9.7, 11.5, 12.7], "spread": [4.2, null, null]}}, "log10_share_of_sites_taken_if_it_did_not_react": {"r²SCAN+rVV10": [-6.9, -8.5, -9.5], "rev-vdW-DF2": [-7.5, -9.0, -10.0], "optB88-vdW": [-3.4, -5.6, -7.2], "HSE06-D3(BJ)": [-5.4, -7.3, -8.5], "ωB97M-V": [-5.5, -7.4, -8.6], "spread": [4.1, 3.4, 2.8]}}, "reactions": [{"equation": "O–H* + Ru(PhEt)(Et-chd) → O–Ru(PhEt)(Et-chd·H)*", "note": "By r²SCAN+rVV10 at 150 °C its product mostly falls back, so its rate rests on the assumed further step, and would be higher if that is quicker.", "vibrations": "estimated", "over_its_transition_state_from_the_bound_molecule": {"log10_prefactor_per_second_at_250_C": 12.6, "arrhenius_activation_energy_eV_at_250_C": {"r²SCAN+rVV10": 1.9, "rev-vdW-DF2": 1.91, "optB88-vdW": 1.82, "HSE06-D3(BJ)": 2.06, "ωB97M-V": 1.95}, "log10_rate_constant_per_second": {"r²SCAN+rVV10": [-10.1, -5.8, -2.8], "rev-vdW-DF2": [-10.2, -5.8, -2.9], "optB88-vdW": [-9.2, -5.0, -2.2], "HSE06-D3(BJ)": [-12.0, -7.3, -4.1], "ωB97M-V": [-10.7, -6.2, -3.2], "spread": [2.8, 2.3, 1.9]}}, "log10_reverse_rate_constant_per_second": {"r²SCAN+rVV10": [1.9, 4.1, 5.5], "rev-vdW-DF2": [3.0, 4.9, 6.2], "optB88-vdW": [2.4, 4.4, 5.8], "HSE06-D3(BJ)": [2.8, 4.8, 6.1], "ωB97M-V": [1.8, 4.0, 5.5], "spread": [1.2, 0.9, 0.7]}, "log10_rate_of_first_reaching_its_product_per_site_per_second": {"r²SCAN+rVV10": [-17.0, -14.3, -12.4], "rev-vdW-DF2": [-17.7, -14.9, -12.9], "optB88-vdW": [-12.5, -10.7, -9.4], "HSE06-D3(BJ)": [-17.4, -14.6, -12.6], "ωB97M-V": [-16.2, -13.6, -11.8], "spread": [5.2, 4.2, 3.5]}, "log10_rate_per_site_per_second_if_it_were_the_only_reaction": {"r²SCAN+rVV10": [-18.9, -18.3, -17.9], "rev-vdW-DF2": [-20.7, -19.8, -19.1], "optB88-vdW": [-14.9, -15.1, -15.2], "HSE06-D3(BJ)": [-20.2, -19.4, -18.8], "ωB97M-V": [-18.0, -17.6, -17.3], "spread": [5.8, 4.7, 3.9]}}, {"equation": "[C₂H₃O₂]* + Ru(PhEt)(Et-chd) → [C₂H₃O₂]Ru(PhEt)* + Et-chd, where the inhibitor's group is in square brackets", "note": "Its energy rises all the way to its products, with no transition state.", "vibrations": "estimated", "log10_chance_that_a_colliding_molecule_reacts_before_it_leaves": {"r²SCAN+rVV10": [-32.1, -26.0, -21.8], "rev-vdW-DF2": [-35.6, -28.8, -24.2], "optB88-vdW": [-30.9, -25.1, -21.1], "HSE06-D3(BJ)": [-32.1, -26.0, -21.9], "ωB97M-V": [-31.1, -25.2, -21.2], "spread": [4.7, 3.7, 3.1]}, "log10_rate_per_site_per_second_if_it_were_the_only_reaction": {"r²SCAN+rVV10": [-27.9, -21.8, -17.8], "rev-vdW-DF2": [-31.4, -24.7, -20.2], "optB88-vdW": [-26.8, -20.9, -17.0], "HSE06-D3(BJ)": [-27.9, -21.9, -17.8], "ωB97M-V": [-27.0, -21.1, -17.1], "spread": [4.6, 3.8, 3.2]}}]}}, "run_times": ["annealing of the layer with the learned potential PET-MAD and D3(BJ) (114 atoms): 529 s on 16 vCPUs (AMD EPYC).", "search for the precursor's poses on the layer with the learned potential PET-MAD and D3(BJ) (153 atoms): 646 s on 16 vCPUs (AMD EPYC).", "search for the precursor's reaction in the layer with the learned potential PET-MAD and D3(BJ), 3 runs (153 atoms): 2,368 to 3,273 s each on 16 vCPUs (AMD EPYC).", "r²SCAN+rVV10 relaxation of a molecule in the DFT code, with the learned potential PET-MAD choosing the steps (39 atoms): 83 s on 16 vCPUs (AMD EPYC).", "r²SCAN+rVV10 single point of a molecule in the DFT code, with a search for lower electronic states (39 atoms): 59 s on 16 vCPUs (AMD EPYC).", "r²SCAN+rVV10 relaxation, with the learned potential PET-MAD choosing the steps, 9 runs (114 to 153 atoms): 36 to 365 s each on 16 vCPUs (AMD EPYC, Intel Xeon).", "anneals by molecular dynamics, and relaxations with a learned potential, and not DFT, 5 runs (153 atoms): 58 to 181 s each on one shared H100.", "r²SCAN+rVV10 single point, with a search for lower electronic states, 9 runs (114 to 153 atoms): 60 to 1,071 s each on 16 vCPUs (AMD EPYC, Intel Xeon).", "r²SCAN+rVV10 search for a saddle in the DFT code, with the learned potential PET-MAD choosing the steps, 2 runs (153 atoms): 267 to 377 s each on 16 vCPUs (AMD EPYC, Intel Xeon).", "r²SCAN+rVV10 held relaxation, with the learned potential PET-MAD choosing the steps, 3 runs (153 atoms): 61 to 157 s each on 16 vCPUs (AMD EPYC, Intel Xeon).", "r²SCAN+rVV10 relaxation of a molecule in the DFT code, with the learned potential PET-MAD choosing the steps (20 atoms): 47 s on 8 vCPUs (AMD EPYC).", "r²SCAN+rVV10 single point of a molecule in the DFT code, with a search for lower electronic states (20 atoms): 86 s on 8 vCPUs (AMD EPYC).", "rev-vdW-DF2 single point, with a search for lower electronic states (114 atoms): 46 s on 16 vCPUs (AMD EPYC).", "optB88-vdW single point, with a search for lower electronic states (114 atoms): 68 s on 16 vCPUs (AMD EPYC).", "HSE06-D3(BJ) single point, with a search for lower electronic states (114 atoms): 15 s on one H200.", "ωB97M-V single point, with a search for lower electronic states (114 atoms): 30 s on one H200.", "rev-vdW-DF2 single point of a molecule in the DFT code, with a search for lower electronic states (39 atoms): 35 s on 16 vCPUs (AMD EPYC).", "optB88-vdW single point of a molecule in the DFT code, with a search for lower electronic states (39 atoms): 29 s on 16 vCPUs (AMD EPYC).", "HSE06-D3(BJ) single point of a molecule in the DFT code, with a search for lower electronic states (39 atoms): 11 s on one H200.", "ωB97M-V single point of a molecule in the DFT code, with a search for lower electronic states (39 atoms): 32 s on one H100.", "rev-vdW-DF2 single point of a molecule in the DFT code, with a search for lower electronic states (20 atoms): 34 s on 8 vCPUs (AMD EPYC).", "optB88-vdW single point of a molecule in the DFT code, with a search for lower electronic states (20 atoms): 44 s on 8 vCPUs (AMD EPYC).", "HSE06-D3(BJ) single point of a molecule in the DFT code, with a search for lower electronic states (20 atoms): 9 s on one H100.", "ωB97M-V single point of a molecule in the DFT code, with a search for lower electronic states (20 atoms): 18 s on one H200.", "rev-vdW-DF2 single points on 7 structures in the DFT code, with a search for lower electronic states (153 atoms): 319 s on 16 vCPUs (AMD EPYC).", "optB88-vdW single points on 7 structures in the DFT code, with a search for lower electronic states (153 atoms): 331 s on 16 vCPUs (AMD EPYC).", "HSE06-D3(BJ) single points on 7 structures in the DFT code, with a search for lower electronic states (153 atoms): 102 s on one H100.", "ωB97M-V single points on 7 structures in the DFT code, with a search for lower electronic states (153 atoms): 312 s on one H100."]}